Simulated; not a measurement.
{"formula": "Ti2SnC", "space_group": "P6_3/mmc", "property": "electron–phonon coupling and superconductivity", "method": {"name": "Harmonic phonons and their coupling to the electrons by linear response in PBEsol, with spin–orbit coupling, and then the isotropic Eliashberg equations, with an assumed μ* of 0.13, the conventional value (arXiv:cond-mat/9604124), which we take at the phonons' root mean square energy", "program": "dft", "known_error": "In our tests on 11 heavy superconductors it gave 0.4 to 3.4 times the measured transition temperatures, and typically 0.8 times."}, "notes": ["The mesh of phonons stands for a supercell 13 Å wide. The electrons' smearing of 0.4 eV, with which the phonons were calculated, can hide a weak charge-density wave. For the sums over the Fermi surface, the phonons and their coupling were interpolated onto a much denser mesh.", "With an eighth of the points on the mesh for the Fermi surface, λ comes out within 1%. The full mesh's density of states is within 3% of the converged one. The phonons' own mesh wasn't refined. At q = (0, 0, 0.5) and q = (0.5, 0, 0.5) in the reciprocal axes of the cell that is given, where a distortion would double the primitive cell, the phonons are merely interpolated, so an instability there could be missed.", "A transition temperature of zero means that none was found down to 0.1 K.", "It's in PBEsol since we don't run r²SCAN's linear response with spin–orbit coupling."], "caution": "Some of these results are doubtful; see the notes after them.", "structure": {"cell": {"a": 3.163, "c": 13.737}, "sites": [["Ti", "4f", "1/3", "2/3", 0.5809], ["Sn", "2c", "1/3", "2/3", 0.25], ["C", "2a", 0, 0, 0]], "relaxed_in": "r²SCAN", "starting_structure": "a calculated one from the Materials Project"}, "values": {"electron_phonon_coupling_lambda": 0.24, "lambda_by_the_element_that_moves": {"Ti": 0.14, "Sn": 0.06, "C": 0.04}, "three_lowest_branches_share_of_lambda_percent": 14, "most_strongly_coupled_share_of_the_zone_that_gives_half_of_lambda_percent": 43, "superconducting_temperature_K": 0.0, "superconducting_temperature_at_other_mu_star_K": {"0.10": 0, "0.16": 0}, "superconducting_temperature_anisotropic_K": 0.0, "sommerfeld_coefficient_with_phonon_enhancement_mJ_per_K2_per_mol_of_formula_units": 5.1, "states_of_both_spins_at_fermi_level_per_eV_per_atom": 0.43, "plasma_energy_eV": 4.5, "root_mean_square_fermi_speed_1e6_m_per_s": 0.51, "coupling_weighted_logarithmic_mean_phonon_energy_meV": 29, "coupling_weighted_root_mean_square_phonon_energy_meV": 39, "lambda_times_mean_square_phonon_energy_meV2": 380, "phonon_energy_below_which_half_of_lambda_lies_meV": 31, "highest_phonon_energy_meV": 78}, "ground_state": {"method": "r²SCAN", "program": "dft", "energy_above_hull_meV_per_atom": 0, "magnetic_order": "none"}, "notes_on_the_results": {"notes": ["The values aren't for the structure given, but for the one to which it relaxes again in PBEsol without spin–orbit coupling, where its volume is 2.3% smaller."]}, "run_times": {"this_property": ["PBEsol single point, 2 runs (8 atoms): 3 s (98 k-points) and 9 s (1,024 k-points) on 4 vCPUs (Intel Xeon 6975P-C).", "PBEsol relaxation (8 atoms, 432 k-points, 6 steps): 7 s on 4 vCPUs (AMD EPYC 9R45).", "PBEsol+SOC DFPT electron–phonon coupling with its ground state, Boltzmann resistivity and Eliashberg equations (8 atoms, 432 k-points, 16-point q-mesh, 8,192-point fine k- and q-mesh): 47 min on 60 vCPUs (Intel Xeon).", "Together these used 47 vCPU-hours."]}}